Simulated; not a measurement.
{"formula": "C12H24Br2CaN6O7", "space_group": "C2", "property": "large polarons", "method": {"name": "r²SCAN+rVV10, by Fröhlich's model and Feynman's solution of it, from the band masses, the Born charges and the vibrations at Γ, with the response to a field in r²SCAN", "program": "dft", "known_error": "In our tests on six simple semiconductors and halides, the electrons' coupling lay within 20% of the value that follows from measurements in five (listed by Devreese, arXiv:cond-mat/0004497) and was half of it in CuCl (whose measured phonon we took from memory), and holes, edges of d or f bands and compounds of Pb, Bi or Po weren't tested."}, "notes": ["Spin–orbit coupling is left out. Where an edge is made of the levels of Br, other than s levels, it can change that carrier's mass severalfold, and the other values change with the mass.", "Masses are in electron masses, at the polar phonons' energy from each band edge, and α is the Fröhlich coupling. The model leaves out short-range forces, which can trap a carrier whatever its α.", "Here k is in the reciprocal vectors of the cell that is given.", "The remaining notes are on the crystal's structure and ground state.", "The gap in r²SCAN+rVV10 is typically 20 to 30% too narrow, by our tests."], "caution": "Some of these results are doubtful; see the notes after them.", "values": {"electron_frohlich_coupling": null, "electron_polaron_binding_meV": null, "electron_polaron_mass_m_e": null, "hole_frohlich_coupling": null, "hole_polaron_binding_meV": null, "hole_polaron_mass_m_e": null, "mean_longitudinal_polar_phonon_meV": null}, "structure": {"cell": {"a": 20.806, "b": 5.025, "c": 10.994, "beta": 116.54}, "sites": [["Ca", "2a", 0, 0.0146, 0], ["C", "4c", 0.0744, 0.5194, 0.9181], ["C", "4c", 0.099, 0.39, 0.8201], ["C", "4c", 0.1791, 0.325, 0.8983], ["C", "4c", 0.2107, 0.2025, 0.8143], ["C", "4c", 0.2244, 0.9172, 0.6811], ["C", "4c", 0.2305, 0.7824, 0.2018], ["O", "2b", 0, 0.9662, 0.5], ["O", "4c", 0.0603, 0.7636, 0.9036], ["O", "4c", 0.0727, 0.3703, 0.008], ["O", "4c", 0.0903, 0.9436, 0.226], ["N", "4c", 0.0858, 0.5706, 0.7049], ["N", "4c", 0.1832, 0.9729, 0.7408], ["N", "4c", 0.2229, 0.5986, 0.2864], ["H", "4c", 0.0331, 0.0832, 0.4856], ["H", "4c", 0.0341, 0.6406, 0.6613], ["H", "4c", 0.0685, 0.2072, 0.7794], ["H", "4c", 0.0791, 0.7987, 0.2724], ["H", "4c", 0.0991, 0.0962, 0.2868], ["H", "4c", 0.0934, 0.4761, 0.6292], ["H", "4c", 0.1207, 0.7386, 0.7316], ["H", "4c", 0.1839, 0.1915, 0.9805], ["H", "4c", 0.1832, 0.5956, 0.316], ["H", "4c", 0.1934, 0.9454, 0.1607], ["H", "4c", 0.2083, 0.5067, 0.9456], ["H", "4c", 0.2173, 0.7507, 0.6142], ["Br", "4c", 0.0981, 0.4331, 0.4187]], "relaxed_in": "r²SCAN+rVV10", "starting_structure": "a measured one from the Crystallography Open Database"}, "ground_state": {"method": "r²SCAN+rVV10", "program": "dft", "energy_above_hull_meV_per_atom": 126, "magnetic_order": "none"}, "notes_on_the_results": {"notes": ["A polar vibration is so soft that the coupling depends on small errors in the forces. The lowest polar one lies at 26 cm⁻¹, and its kinetic energy is 41% O, 23% C, 16% Br and 10% N. Adding (2.5 meV)² to the square of each vibration's energy changes the coupling by more than our limit of 8%.", "ε∞ is 2.59 and ε₀ is too large to be sure of, and 1/ε∞ − 1/ε₀, as a mean over directions, is 0.181. The longitudinal polar modes that screen most lie between 8 and 162 meV. One mean stands for them only roughly. Of all this, only ε∞ counts as a value.", "Electrons, at Γ: the conductivity mass is 1.3, and α uses ⟨√m⟩² = 1.6. Summed over the polar modes, α is 5.81, and with a mean phonon of 29 meV the length √(ħ/2mω) is 9.2 Å. The polaron is bound by 184 meV, and its mass is 16. With the band's anisotropy, the coupling is taken to add to the polaron's mass as α = 6.74 would in a round band. By direction and band, the masses run from about 0.73 to 4.6 or more, so one mass stands for them only roughly. The polaron's binding and mass are unsure, since so strongly coupled a carrier may well trap itself and hop, which a large polaron's model doesn't describe. Another valley at a point near k = (0.02, 0.53, 0.01), 0.12 eV further from the gap, is left out. None of these numbers for the electrons counts as a value, since they rest on that soft vibration.", "Holes, at the zone-boundary point k = (0.5, 0.5, 0): their bands are flat in some direction, so they have no mass, and the model doesn't apply.", "The lowest vibration at Γ, at 26 cm⁻¹, is too near zero to tell whether the crystal would distort."]}, "run_times": {"this_property": ["r²SCAN+rVV10 finite-difference Γ-point phonons with their ground state (52 atoms, 20 k-points): 18 min on 16 vCPUs (Intel Xeon).", "r²SCAN DFPT permittivity and Born charges with their ground state (52 atoms, 20 k-points, further k-points of its own for the field's response): 57 s on 16 vCPUs (Intel Xeon).", "r²SCAN+rVV10 single point with band energies, 5 runs (52 atoms, 20 k-points): from 12 s (bands at 15 k-points) to 88 s (bands at 105 k-points) on 16 vCPUs, summing to 3.2 min.", "Together these used 5.9 vCPU-hours."]}}